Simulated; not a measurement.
{"material": "amorphous SiO₂/largely crystalline HfO₂ with an oxide layer of 50% Ta and 50% W, at 3.6×10¹⁴ cations/cm²", "family": "thinner and thicker dipole layers between amorphous silica and largely crystalline hafnia", "design": {"dopant": "W", "codopant": "Ta", "share": 50, "cations": 4}, "added_cations_1e14_per_cm2": {"Ta": 1.81, "W": 1.81}, "method": "Learned potentials made this structure. NEP89 quenched the two films, and PET-MAD relaxed them, and then, with every mass set to 25 u, melted the middle of the stack at 5000 K, held it at 3200 K for 4.5 ps, cooled it to 1400 K in 9 ps and then to 100 K, and relaxed it. r²SCAN at 500 eV (PAW, Γ point, dipole correction) then relaxed it for up to 12 steps, towards 0.12 eV/Å. Atoms tagged 0 stayed where the potentials put them, and those tagged 2 moved as one body. The undoped stacks' and crystalline oxides' values were calculated beforehand in the DFT code, with the same PAW files. A threshold shift is the vacuum step of a blank, which is the same stack with a layer of HfO₂, less this stack's. The blank's layer has as many cations as this one. What HSE06 adds to the blank is taken from a blank with eight. No cell was tested for whether bonds still join the silica to the hafnia.", "check_against_measurements": "At this dose the method failed its check. With La, Al and Y, mean shifts from the blank were 0.165 V off, where predicting no shift gives 0.166, though the three came out in the measured order. From the stack with no layer, which wasn't the check's zero, they were 0.05 V off. The measured values were interpolated or scaled from other doses, and the other elements and quantities are unchecked at this one. Measured with Ta alone, in other stacks: about +0.1 V from a cap of unknown dose (Sato et al., VLSI Symposium 2008). No measured shift was compared for W.", "limits": "There is no silicon channel, gate metal or fixed charge, and the layer was put at the interface by hand. The potentials have no explicit long-range electrostatics. PET-MAD's energies favour large dipoles more than r²SCAN's do, so it probably exaggerates differences between layers. The slab's free faces can set its gap. The melt's height is fixed by an assumed volume for each oxide, which the added thickness mostly repeats.", "note": "This is one small glass. Its step scatters from glass to glass by 0.6 to 1.2 V, depending on the layer, so only the mean of many is a prediction. A state's shares are as the DFT code divides it among the atoms, and another division would give other shares.", "zero_of_the_shifts": "The blank only adds HfO₂ to HfO₂, which should shift nothing, yet its vacuum step lies 0.21 ± 0.05 V from that of the stack with no layer, for an unknown cause. So the zero of these shifts is unsure by about that much, and those from the blank were mostly more negative than the measured ones. This layer's mean shift is negative from the blank and positive from the stack with no layer, so the calculation doesn't show which way it moves a threshold.", "threshold_shift_of_all_cells_V": {"mean": -0.165, "standard_error": 0.078, "cells": 126, "mean_from_the_stack_with_no_layer": 0.047}, "r2SCAN": {"vacuum_step_hafnia_less_silica_eV": -1.505, "slab_gap_eV": 2.788, "highest_filled_state_shares": {"O": 0.95, "Si": 0.0, "Hf": 0.05, "W": 0.0, "Ta": 0.0}, "lowest_empty_state_shares": {"O": 0.35, "Si": 0.0, "Hf": 0.08, "W": 0.57, "Ta": 0.0}, "threshold_shift_V": 0.277, "largest_force_left_eV_per_angstrom": 0.086, "dopants": {"Ta": {"effective_coordination_number": 4.24, "oxygen_bond_angstrom": 1.899, "share_of_its_oxygens_on_Si": 0.0, "share_of_its_oxygens_on_Hf": 0.89}, "W": {"effective_coordination_number": 4.59, "oxygen_bond_angstrom": 1.861, "share_of_its_oxygens_on_Si": 0.1, "share_of_its_oxygens_on_Hf": 0.9}}, "Si_O_Si_bridges": 44, "oxygens_on_one_Si": 8, "O_O_bonds": 0}, "structure_from_the_learned_potentials": {"cell_angstrom": [10.5, 10.5, 28.0], "elements": "O Si Si O O O Si O O O O Si O Si Si O Si Si O O O Si Si O O O O O O O O O Si O O O Si Si O O O Si O O O O Si O Si O Si O O O O Si O O Si Si O O Si Si O O Si O Si O O O Hf O O Hf O O Hf O O O Hf Hf Hf O O Hf O O Hf O O Hf O O O Hf O O O O O O Hf Hf O O O O O O O O O O O Hf Hf O O O O O O Hf Hf O O Hf O O Hf Hf Hf O O O O Hf O Hf Hf Hf O O O O O O O O W Ta O O O Ta W", "tags": "110111100111101011111011101101111001010000000011000001100111110010010000122122112221122122111222111111122111211212221221112122122211222221111221111111111111111", "positions_angstrom": [[1.802, 2.567, 9.031], [2.054, 8.437, 9.215], [0.545, 3.571, 8.665], [8.175, 10.009, 13.499], [0.088, 4.352, 9.94], [6.233, 3.538, 11.885], [2.985, 2.174, 10.058], [4.433, 6.752, 5.078], [5.133, 9.379, 5.574], [8.625, 9.682, 10.74], [4.84, 5.465, 9.296], [9.808, 5.57, 10.626], [1.829, 7.971, 13.211], [8.955, 9.348, 6.714], [4.59, 3.497, 12.053], [5.259, 4.156, 5.134], [0.434, 7.128, 12.913], [9.196, 9.599, 12.302], [0.229, 6.042, 14.088], [4.451, 1.626, 9.541], [6.608, 6.089, 11.39], [8.358, 6.497, 7.968], [4.311, 9.214, 11.035], [3.479, 3.51, 10.853], [0.065, 0.017, 12.276], [4.256, 7.725, 7.515], [9.043, 6.47, 9.476], [0.43, 6.379, 11.466], [6.817, 6.023, 7.892], [4.372, 2.017, 12.623], [3.735, 9.772, 12.56], [4.514, 7.702, 11.489], [5.725, 0.622, 9.28], [9.848, 2.943, 7.69], [9.446, 10.3, 7.928], [4.202, 2.542, 15.541], [4.066, 5.213, 5.512], [0.785, 0.216, 10.825], [5.896, 3.523, 7.544], [5.955, 1.586, 5.619], [10.474, 4.151, 5.401], [6.244, 3.152, 5.998], [1.408, 8.662, 7.751], [2.59, 8.597, 5.511], [10.284, 9.016, 5.789], [8.441, 7.936, 7.288], [7.221, 4.633, 11.199], [10.163, 1.058, 9.957], [6.064, 0.06, 6.232], [7.864, 3.404, 5.812], [1.165, 8.214, 6.218], [2.559, 4.74, 5.064], [1.379, 4.453, 7.567], [7.359, 0.958, 9.295], [2.193, 1.016, 10.936], [1.242, 4.994, 6.016], [0.971, 6.608, 6.047], [2.558, 6.851, 9.177], [3.22, 8.624, 13.696], [8.839, 0.232, 9.443], [5.598, 10.047, 10.521], [7.196, 4.144, 9.648], [9.262, 3.897, 6.476], [3.867, 6.323, 8.305], [3.362, 9.267, 9.724], [5.434, 0.229, 7.732], [4.122, 8.143, 5.917], [0.97, 9.173, 10.223], [6.134, 4.733, 8.605], [9.126, 5.378, 7.118], [7.634, 10.082, 6.075], [3.843, 5.244, 7.111], [8.812, 1.171, 18.423], [5.356, 7.778, 21.119], [5.355, 0.002, 20.926], [5.303, 6.447, 12.812], [8.855, 7.778, 21.118], [7.107, 5.292, 22.88], [2.908, 3.382, 17.026], [3.497, 1.172, 19.332], [8.858, 0.001, 20.926], [0.105, 2.851, 22.93], [8.855, 3.999, 22.507], [8.614, 4.801, 18.877], [1.804, 0.144, 18.7], [3.604, 5.293, 22.881], [8.854, 2.528, 21.118], [8.047, 9.983, 15.48], [3.605, 8.101, 22.932], [7.105, 2.85, 22.936], [9.71, 7.874, 17.654], [7.291, 6.543, 19.245], [6.787, 4.063, 15.756], [8.857, 9.248, 22.509], [0.106, 8.1, 22.932], [0.106, 0.043, 22.883], [9.672, 8.123, 12.787], [1.91, 6.727, 18.353], [8.981, 9.784, 17.543], [6.895, 6.329, 14.117], [9.32, 3.07, 18.257], [0.636, 7.057, 16.597], [0.151, 1.02, 19.275], [0.104, 5.293, 22.881], [1.856, 3.998, 22.507], [0.384, 5.096, 15.792], [1.58, 4.863, 17.646], [8.776, 4.783, 11.627], [7.105, 0.041, 22.883], [3.301, 7.443, 16.88], [5.375, 1.836, 17.566], [8.857, 5.252, 20.923], [4.376, 4.438, 17.628], [1.856, 0.001, 20.926], [5.356, 5.252, 20.924], [5.356, 2.527, 21.12], [6.02, 9.34, 15.67], [5.356, 3.999, 22.507], [7.105, 6.663, 21.407], [1.897, 3.806, 15.4], [1.623, 1.625, 17.07], [10.389, 6.59, 19.152], [1.856, 2.527, 21.118], [1.126, 8.799, 18.383], [3.606, 2.851, 22.933], [3.605, 1.412, 21.409], [5.24, 0.261, 18.837], [7.106, 8.1, 22.934], [1.855, 5.252, 20.924], [1.856, 9.248, 22.508], [5.496, 8.864, 18.171], [6.828, 4.096, 18.71], [0.105, 6.662, 21.406], [5.356, 9.249, 22.509], [0.104, 1.412, 21.408], [1.855, 7.779, 21.116], [3.605, 0.042, 22.884], [4.316, 7.572, 14.236], [8.948, 5.616, 16.928], [3.845, 1.062, 14.162], [7.061, 1.045, 19.316], [7.105, 1.413, 21.409], [3.605, 6.663, 21.406], [5.491, 5.605, 18.779], [9.953, 0.442, 15.388], [3.674, 6.572, 19.307], [3.63, 10.138, 17.398], [9.937, 3.324, 15.321], [4.271, 4.803, 12.949], [3.31, 9.645, 15.004], [8.328, 7.895, 15.968], [1.904, 1.449, 14.101], [4.52, 8.724, 16.586], [7.318, 6.177, 15.865], [7.686, 1.342, 16.552], [5.852, 6.655, 16.837], [6.073, 1.273, 14.63], [0.612, 1.866, 15.386], [6.158, 2.388, 16.03]]}, "structure_after_r2SCAN": {"cell_angstrom": [10.5, 10.5, 28.0], "elements": "O Si Si O O O Si O O O O Si O Si Si O Si Si O O O Si Si O O O O O O O O O Si O O O Si Si O O O Si O O O O Si O Si O Si O O O O Si O O Si Si O O Si Si O O Si O Si O O O Hf O O Hf O O Hf O O O Hf Hf Hf O O Hf O O Hf O O Hf O O O Hf O O O O O O Hf Hf O O O O O O O O O O O Hf Hf O O O O O O Hf Hf O O Hf O O Hf Hf Hf O O O O Hf O Hf Hf Hf O O O O O O O O W Ta O O O Ta W", "tags": "110111100111101011111011101101111001010000000011000001100111110010010000122122112221122122111222111111122111211212221221112122122211222221111221111111111111111", "positions_angstrom": [[1.775, 2.538, 8.996], [2.047, 8.448, 9.211], [0.545, 3.571, 8.665], [8.058, 10.053, 13.441], [0.065, 4.332, 9.948], [6.156, 3.516, 11.864], [2.954, 2.178, 10.036], [4.433, 6.752, 5.078], [5.133, 9.379, 5.574], [8.577, 9.692, 10.7], [4.84, 5.467, 9.295], [9.762, 5.547, 10.621], [1.727, 8.015, 13.134], [8.955, 9.348, 6.714], [4.509, 3.53, 12.005], [5.259, 4.156, 5.134], [0.34, 7.168, 12.861], [9.112, 9.629, 12.272], [0.123, 6.104, 14.046], [4.425, 1.645, 9.522], [6.53, 6.06, 11.401], [8.358, 6.497, 7.968], [4.266, 9.271, 11.001], [3.424, 3.552, 10.781], [-0.001, 0.02, 12.258], [4.256, 7.725, 7.515], [9.013, 6.459, 9.48], [0.371, 6.392, 11.437], [6.817, 6.023, 7.892], [4.214, 2.06, 12.566], [3.644, 9.816, 12.502], [4.468, 7.755, 11.441], [5.71, 0.652, 9.27], [9.848, 2.943, 7.69], [9.446, 10.3, 7.928], [3.958, 2.654, 15.452], [4.066, 5.213, 5.512], [0.746, 0.22, 10.818], [5.896, 3.523, 7.544], [5.955, 1.586, 5.619], [10.474, 4.151, 5.401], [6.244, 3.152, 5.998], [1.408, 8.662, 7.751], [2.59, 8.597, 5.511], [10.284, 9.016, 5.789], [8.441, 7.936, 7.288], [7.169, 4.615, 11.212], [10.129, 1.072, 9.954], [6.064, 0.06, 6.232], [7.864, 3.404, 5.812], [1.165, 8.214, 6.218], [2.559, 4.74, 5.064], [1.379, 4.453, 7.567], [7.343, 0.991, 9.275], [2.147, 1.038, 10.93], [1.242, 4.994, 6.016], [0.971, 6.608, 6.047], [2.566, 6.866, 9.186], [3.1, 8.685, 13.631], [8.814, 0.25, 9.421], [5.571, 10.093, 10.521], [7.177, 4.138, 9.659], [9.262, 3.897, 6.476], [3.867, 6.323, 8.305], [3.345, 9.317, 9.673], [5.434, 0.229, 7.732], [4.122, 8.143, 5.917], [0.964, 9.178, 10.228], [6.134, 4.733, 8.605], [9.126, 5.378, 7.118], [7.634, 10.082, 6.075], [3.843, 5.244, 7.111], [8.53, 1.307, 18.355], [5.066, 7.917, 21.031], [5.065, 0.14, 20.837], [5.203, 6.5, 12.768], [8.565, 7.916, 21.029], [6.817, 5.431, 22.792], [2.686, 3.469, 16.969], [3.211, 1.322, 19.233], [8.568, 0.14, 20.838], [-0.185, 2.99, 22.842], [8.565, 4.138, 22.419], [8.349, 4.931, 18.801], [1.525, 0.274, 18.614], [3.314, 5.431, 22.792], [8.564, 2.666, 21.029], [7.824, 10.095, 15.418], [3.315, 8.239, 22.844], [6.815, 2.989, 22.848], [9.456, 8.02, 17.614], [7.03, 6.706, 19.132], [6.526, 4.22, 15.708], [8.567, 9.387, 22.421], [-0.184, 8.239, 22.844], [-0.184, 0.182, 22.795], [9.565, 8.146, 12.747], [1.643, 6.848, 18.268], [8.716, 9.935, 17.47], [6.784, 6.47, 14.063], [9.051, 3.204, 18.188], [0.35, 7.161, 16.549], [-0.123, 1.15, 19.192], [-0.186, 5.432, 22.792], [1.566, 4.137, 22.419], [0.151, 5.181, 15.753], [1.347, 4.973, 17.57], [8.726, 4.781, 11.636], [6.815, 0.18, 22.795], [3.03, 7.562, 16.803], [5.104, 1.962, 17.472], [8.567, 5.391, 20.835], [4.114, 4.583, 17.55], [1.566, 0.14, 20.838], [5.066, 5.391, 20.836], [5.066, 2.666, 21.032], [5.799, 9.5, 15.619], [5.066, 4.138, 22.419], [6.815, 6.802, 21.319], [1.663, 3.882, 15.352], [1.363, 1.726, 16.997], [10.116, 6.704, 19.086], [1.566, 2.665, 21.03], [0.842, 8.923, 18.311], [3.316, 2.99, 22.845], [3.315, 1.551, 21.32], [4.957, 0.392, 18.746], [6.816, 8.239, 22.846], [1.565, 5.391, 20.836], [1.566, 9.387, 22.42], [5.233, 8.979, 18.114], [6.553, 4.259, 18.646], [-0.185, 6.801, 21.318], [5.066, 9.387, 22.421], [-0.186, 1.551, 21.319], [1.565, 7.917, 21.028], [3.315, 0.181, 22.796], [4.193, 7.65, 14.214], [8.691, 5.701, 16.85], [3.625, 1.152, 14.107], [6.77, 1.186, 19.229], [6.815, 1.551, 21.321], [3.315, 6.802, 21.318], [5.218, 5.769, 18.682], [9.73, 0.573, 15.338], [3.4, 6.72, 19.229], [3.372, 10.227, 17.315], [9.698, 3.433, 15.246], [4.201, 4.838, 12.902], [3.112, 9.721, 14.922], [8.089, 8.027, 15.94], [1.696, 1.537, 14.023], [4.296, 8.809, 16.506], [7.086, 6.303, 15.826], [7.44, 1.489, 16.49], [5.571, 6.819, 16.734], [5.878, 1.431, 14.535], [0.396, 1.99, 15.297], [5.921, 2.519, 15.951]]}, "run_times": ["melt and quench of 2 cells with the learned potential PET-MAD, 64 runs (159 atoms): 2,509 to 5,052 s each on 4 vCPUs (AMD EPYC, Intel Xeon).", "r²SCAN relaxation, 128 runs (159 atoms): 104 to 680 s each on 16 vCPUs (AMD EPYC, Intel Xeon).", "HSE06 single point, 4 runs (159 atoms): 399 to 726 s each on 16 vCPUs (AMD EPYC)."]}